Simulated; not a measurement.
{"formula": "FeGeOS", "space_group": "Pca2_1", "property": "lattice thermal conductivity", "of": {"temperature_K": 300}, "method": {"name": "the phonons' Boltzmann equation with three-phonon, four-phonon and isotope scattering but none by spins, and wave-like tunnelling between branches, on forces from r²SCAN", "program": "The DFT code, phono3py 4.13 and FourPhonon 1.3, with our own scripts for the force constants", "known_error": "In our test of r²SCAN near 300 K on 44 crystals that are bonded in three dimensions, it lay typically 13% above single crystals' measured values and 50% above polycrystals', and one in ten was off by a factor of 2. None of those was a metal or a magnet, or held hydrogen."}, "notes": ["The crystal is taken as perfectly ordered, and any mixing of its elements on one kind of site, as in a solid solution, would usually lower the conductivity, and greatly if their masses differ widely.", "The conductivity is a mean over directions, for the perfect lattice as it is at 0 K, whether or not that survives to this temperature.", "The force constants were fitted to the forces in 46 randomly displaced supercells, with Born charges found by perturbation theory with PBEsol+U, on the crystal as relaxed in that, with a U of 3.5 eV on Fe.", "The strongest bonds set the cubic forces' share, which says little of a loosely held atom.", "The carriers' medians are weighted by the heat that each mode carries, and that of the free path needn't be the product of the other two. These medians follow whichever modes still carry the heat, so more scattering can raise them.", "Branches are counted from the lowest at each wavevector.", "The phonons' mesh has 441 wavevectors, and a listed mode's share of the heat is that of all its equivalent wavevectors together. The modes nearest Γ also stand for the longer waves that the mesh misses, so their shares, and those of the lowest frequencies, depend on the mesh.", "Tunnelling between branches is in the conductivity, and is left out of the shares of the heat and of the medians.", "The heat capacity and the diffusivity too are the vibrations' alone.", "Wavevectors q are in the reciprocal axes of the conventional cell.", "The remaining notes are on the crystal's structure and ground state.", "r²SCAN can choose the wrong magnetic order, or give one to a crystal that really has none."], "caution": "Some of these results are doubtful; see the notes after them.", "structure": {"cell": {"a": 7.645, "b": 6.8, "c": 5.331}, "sites": [["Fe", "4a", 0.0912, 0.1419, 0], ["Ge", "4a", 0.1106, 0.6209, 0.1099], ["O", "4a", 0.032, 0.4106, 0.9079], ["S", "4a", 0.097, 0.1292, 0.4456]], "relaxed_in": "r²SCAN", "starting_structure": "a calculated one from the Open Quantum Materials Database"}, "values": {"conductivity_W_per_m_K": 2.2, "conductivity_by_axis_W_per_m_K": {"a": 1.5, "b": 2.3, "c": 2.7}, "isotopically_pure_conductivity_W_per_m_K": 2.2, "conductivity_in_100_nm_grains_W_per_m_K": 1.7, "conductivity_by_axis_within_one_100_nm_grain_W_per_m_K": {"a": 1.1, "b": 1.8, "c": 2.1}, "frequency_below_which_heat_is_carried_in_100_nm_grains_cm-1": {"50%": 49, "90%": 158}, "percent_of_heat_by_the_lowest_three_branches_in_100_nm_grains": 53, "lattice_thermal_diffusivity_mm2_per_s": 1.0, "isochoric_heat_capacity_MJ_per_m3_K": 2.11, "heat_carriers": {"median_free_path_nm": 19, "median_speed_km_per_s": 1.9, "median_lifetime_ps": 9.4, "percent_of_heat_capacity_that_carries_half_the_heat": 0.84}, "frequency_below_which_heat_is_carried_cm-1": {"50%": 41, "90%": 126}, "percent_of_heat_by_frequency_cm-1": {"0 to 25": 23, "25 to 50": 40, "50 to 75": 12, "75 to 100": 7, "100 to 125": 8, "125 to 150": 2, "150 to 175": 2, "175 to 200": 1, "200 to 225": 1, "over 225": 4}, "percent_of_heat_by_branch": {"1": 18, "2": 26, "3": 20, "4": 6, "5": 4, "6": 1, "7 to 48": 25}, "modes_that_carry_the_most_heat": [{"branch": 3, "at": "q = (0, 1/7, 0)", "equivalent_wavevectors": 2, "frequency_cm-1": 34, "speed_km_per_s": 4.5, "lifetime_ps": 26, "percent_of_heat": 3.7}, {"branch": 3, "at": "q = (0, 0, 1/9)", "equivalent_wavevectors": 2, "frequency_cm-1": 30, "speed_km_per_s": 4.1, "lifetime_ps": 31, "percent_of_heat": 3.6}, {"branch": 3, "at": "q = (0, 1/7, 1/9)", "equivalent_wavevectors": 4, "frequency_cm-1": 44, "speed_km_per_s": 4.1, "lifetime_ps": 14, "percent_of_heat": 2.8}, {"branch": 2, "at": "q = (0, 0, 1/9)", "equivalent_wavevectors": 2, "frequency_cm-1": 16, "speed_km_per_s": 2.3, "lifetime_ps": 78, "percent_of_heat": 2.8}, {"branch": 3, "at": "q = (1/7, 0, 0)", "equivalent_wavevectors": 2, "frequency_cm-1": 23, "speed_km_per_s": 3.6, "lifetime_ps": 34, "percent_of_heat": 2.7}, {"branch": 2, "at": "q = (0, 1/7, 0)", "equivalent_wavevectors": 2, "frequency_cm-1": 17, "speed_km_per_s": 2.5, "lifetime_ps": 58, "percent_of_heat": 2.5}, {"branch": 2, "at": "q = (1/7, 0, 1/9)", "equivalent_wavevectors": 4, "frequency_cm-1": 18, "speed_km_per_s": 2.1, "lifetime_ps": 44, "percent_of_heat": 2.2}, {"branch": 1, "at": "q = (1/7, 1/7, 0)", "equivalent_wavevectors": 4, "frequency_cm-1": 19, "speed_km_per_s": 2.2, "lifetime_ps": 38, "percent_of_heat": 2.1}], "heat_capacity_weighted_anharmonic_linewidth_percent_of_frequency": 3.5, "cubic_forces_at_classical_thermal_displacements_percent_of_harmonic": 22, "four_phonon_percent_of_heat_carrying_phonons_scattering": 14, "tunnelling_percent_of_conductivity": 12}, "ground_state": {"method": "r²SCAN", "program": "dft", "energy_above_hull_meV_per_atom": 203, "magnetic_order": "antiferromagnetic"}, "notes_on_the_results": {"notes": ["The forces are those of the antiferromagnetic state that was calculated, at 0 K. Its spins then have less symmetry than the crystal, so the fit averages the force constants over their domains, and misses the harmonic forces by 0.6%. Heat that the spins carry is left out, and so is their scattering of phonons. That scattering would lower the lattice's part, above all where the spins are disordered. In our test at 300 K, MnF₂, MnO and MnTe, and NiO and Fe₂O₃ with a U, came out at 0.7 to 1.4 times their measured conductivities, but Cr₂O₃ at 3.4 times.", "The conductivity would be 17% higher without four-phonon scattering, and 1% lower in the relaxation-time approximation.", "Our own correction for the longest sound waves, which phono3py's mesh samples poorly, gives 13% of the conductivity.", "The grains' walls are taken to scatter every phonon. The conductivity in grains includes 0.25 W/(m K) of tunnelling, which was calculated again with the walls' scattering added to the modes' widths. The values by axis within one grain include tunnelling.", "Tunnelling isn't calculated again for the mean values without four-phonon scattering and with one isotope of each element, but is held at 0.25 W/(m K).", "By the fitted force constants, the lowest optical mode at Γ is 40 cm⁻¹, moving the atoms mostly along b, with 57% of its kinetic energy on Ge and 24% on Fe; and the lowest mode of the waves that double the cell, at q = (1/2, 0, 0), is 28 cm⁻¹, moving the atoms mostly along b, with 53% of its kinetic energy on Ge, 25% on Fe and 13% on S. Under 40 cm⁻¹ the fit can be off by tens of cm⁻¹, and can hide a weak instability. A mode can be low because its atoms are heavy, so these shares needn't show which atom is held most loosely.", "A separate calculation of its harmonic spectrum, by frozen waves, found no imaginary mode at its own wavevectors.", "The remaining notes are on the crystal's structure and ground state.", "Another structure of this formula, one from OQMD in space group P2_12_12_1, lies 35 meV per atom below the crystal.", "In its magnetic order, a distortion shifts atoms by up to 0.01 Å, which is averaged out in the structure that is given.", "Without a U, the gap in r²SCAN of a compound with moments on an open d shell can be several times too narrow."]}, "run_times": {"this_property": ["Drawing of randomly displaced supercells: 3 s on 4 vCPUs (AMD EPYC).", "r²SCAN single point, 50 runs (spin-polarised): from 2.4 min (96 atoms, 6 k-points) to 19 min (160 atoms, 9 k-points) on 16 vCPUs, summing to 4.9 h.", "PBEsol+U single point, 2 runs (32 atoms, 18 k-points, spin-polarised): 31 to 43 s each on 4 vCPUs (Intel Xeon).", "PBEsol+U single point (32 atoms, 72 k-points, spin-polarised): 85 s on 16 vCPUs (Intel Xeon).", "PBEsol+U search for the lowest filling of the orbitals (32 atoms, 8 k-points, spin-polarised, light settings): 87 s on 16 vCPUs (Intel Xeon).", "PBEsol+U relaxation (32 atoms, 18 k-points, spin-polarised, 8 steps): 98 s on 16 vCPUs (Intel Xeon).", "PBEsol+U single point with band energies, 3 runs (32 atoms, 72 k-points, spin-polarised): from 64 s (bands at 20 k-points) to 2.2 min (bands at 55 k-points) on 16 vCPUs (Intel Xeon), summing to 5.2 min.", "PBEsol+U DFPT permittivity and Born charges with their ground state, 2 runs (32 atoms, spin-polarised): 14 min (48 k-points, 128-point k-mesh for the field's response in a reduced basis) and 3.3 h (160 k-points) on 32 vCPUs (Intel Xeon).", "phono3py and FourPhonon, phonon Boltzmann transport with three-phonon scattering and randomly sampled four-phonon processes, after a fit of force constants to given forces (16 atoms, 441 three-phonon q-points): 4.0 min on 16 vCPUs (AMD EPYC).", "Together these used 197 vCPU-hours."]}}